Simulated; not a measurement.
{"formula": "Ti6CTe", "space_group": "R-3m", "property": "orbital make-up of the electronic states", "method": {"name": "r²SCAN, with Löwdin's projections of the states", "program": "our DFT code", "known_error": "In our tests on 61 crystals, our DFT code and VASP agreed within 0.05 eV on a centre and 1 point on a share nine times in ten, but another choice of orbitals often changes a share by 10 to 60% of itself, and typically moves a centre by 0.1 eV, or by 0.3 for an early metal's d and 0.7 for a metal's p."}, "notes": ["Our DFT code projects the states on free atoms' orbitals, made orthogonal by Löwdin's method, and our own script averages over energy, so counts and shares are approximate.", "A shell's centre is the mean energy of the middle 80% of its filled states, over all its element's atoms, and its marks are the means around their 10% and 90% points. Its count includes its share of the bonds, so a formally empty shell has one too.", "Energies are from the Fermi level, and states are counted down to −17 eV. A shell may have gaps between its marks, so its centre is a mean and needn't be a level. Weight in a distant band can pull a mark far out, and the centre too.", "Densities of states are of both spins, and are converged to about 5%, except beside narrow peaks and in dips. Those at the Fermi level are averaged over about 0.1 eV, so beside a steep edge they take in its tail.", "The rest of the states lies in shells that aren't named, such as most elements' outer s, or in no orbital, as between the atoms. Most metals' empty p shells aren't projected on, so their neighbours' counts and shares take in part of that weight.", "These states are calculated without spin–orbit coupling, which would split Te 5p."], "structure": {"cell": {"a": 8.041, "c": 7.017}, "sites": [["Ti", "18h", 0.1279, 0.8721, 0.1493], ["C", "3a", 0, 0, 0], ["Te", "3b", 0, 0, 0.5]], "relaxed_in": "r²SCAN", "starting_structure": "a calculated one from the Alexandria database"}, "values": {"filled_shells": {"Ti 3d": {"electrons_per_atom": 3.0, "centre_eV": -1.67, "lower_mark_eV": -4.8, "upper_mark_eV": -0.4}, "C 2p": {"electrons_per_atom": 3.4, "centre_eV": -3.96, "lower_mark_eV": -5.2, "upper_mark_eV": -2.4}, "Te 5s": {"electrons_per_atom": 1.6, "centre_eV": -13.42, "lower_mark_eV": -13.6, "upper_mark_eV": -11.3}, "Te 5p": {"electrons_per_atom": 4.3, "centre_eV": -5.44, "lower_mark_eV": -6.2, "upper_mark_eV": -3.2}}, "states_at_the_fermi_level_per_eV_per_atom": 0.65, "mean_states_per_eV_per_atom_in_ranges_from_the_fermi_level": {"−1.5 to 0 eV": 1.0, "−0.3 to 0 eV": 0.59, "0 to 0.3 eV": 0.75, "0 to 1.5 eV": 1.19}, "shares_at_the_fermi_level_percent": {"Ti 3d": 92, "Te 5p": 1, "C 2p": 1, "the rest": 6}, "states_at_the_fermi_level_per_eV_per_atom_of_its_element": {"Ti 3d": 0.8, "C 2p": 0.033, "Te 5s": 0.019, "Te 5p": 0.049}}, "ground_state": {"method": "r²SCAN", "program": "our DFT code", "energy_above_hull_meV_per_atom": 90, "magnetic_order": "none"}, "notes_on_the_results": {"notes": ["Within 1.5 eV of the Fermi level the density of states, per eV and atom and averaged over about 0.1 eV, is highest (1.84) at +1.30 eV. Within 1.5 eV of the Fermi level it is lowest (0.42) at −0.30 eV."]}, "run_times": {"this_property": ["Our DFT code, r²SCAN single point with density of states (8 atoms, 7×7×7 k-mesh, 13×13×13 k-mesh for the density of states): 13 s on 16 vCPUs (AMD EPYC)."]}}